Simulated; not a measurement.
{"formula": "NbMoIr2", "space_group": "P4/mmm", "property": "relaxed structure and formation energy", "method": {"name": "r²SCAN", "program": "dft", "known_error": "On alloys and other crystals with few anions or none in our tests, it missed measured formation enthalpies by 0.05 eV per atom and volumes by 1.5% on average. Its competing phases and elements may have used any of our builds. Put on one zero, their energies agreed within 0.13 meV per atom in nine of ten, but about one magnetic run in fifty ended in another state."}, "notes": ["A learned potential took the relaxation's first steps, and DFT finished it. No distortion of lower symmetry was looked for, except any that an order of spins or orbitals brings, so the crystal may be unstable against one.", "The values with spin–orbit coupling rest on a further run, with no atom moved. All the others leave it out.", "The hull is built from a list of measured and predicted phases of these elements, in the same method. Most of those were relaxed by a learned potential and then loosely by DFT, which in a few left the potential's cell as it was.", "In our tests the cohesive energies of 22 transition metals missed by 0.4 eV per atom on average, and a compound carries its elements' errors in proportion.", "The states at the Fermi level are averaged over about 0.1 eV.", "The formation energy is relative to bcc Nb, bcc Mo and fcc Ir.", "Our list of phases has no other structure of this formula, so none was compared."], "values": {"formation_energy_eV_per_atom": -0.463, "energy_above_hull_meV_per_atom": 28, "cohesive_energy_eV_per_atom": 7.04, "band_gap_eV": 0.0, "states_at_fermi_level_per_eV_per_atom": 0.73, "unenhanced_sommerfeld_coefficient_mJ_per_K2_per_mol_of_atoms": 1.72, "density_g_per_cm3": 15.59, "volume_Å3_per_atom": 15.26, "magnetic_order": "none", "formation_energy_with_spin_orbit_eV_per_atom": -0.462, "band_gap_with_spin_orbit_eV": 0.0, "states_at_fermi_level_with_spin_orbit_per_eV_per_atom": 0.74, "dimensions_of_bonding": 3, "is_polar": false, "nearest_neighbours_Å": {"Mo–Ir": 2.78, "Nb–Ir": 2.78}, "neighbours": {"Nb": "8 Ir at 2.78 Å and 4 Mo at 2.80 Å [cuboctahedron]", "Mo": "8 Ir at 2.78 Å and 4 Nb at 2.80 Å [cuboctahedron]", "Ir": "4 Nb at 2.78 Å, 4 Mo at 2.78 Å and 4 Ir at 2.80 Å [cuboctahedron]"}, "shortest_distances_of_other_pairs_Å": {"Nb–Nb": 3.9, "Mo–Mo": 3.9}, "lowest_mixture_of_other_formulas": [{"formula": "NbIr3", "space_group": "P6_3/mmc", "share_of_atoms": 0.533, "formation_energy_eV_per_atom": -0.687, "structure_is_by_analogy": true}, {"formula": "NbMo15", "space_group": "Pm-3m", "share_of_atoms": 0.267, "formation_energy_eV_per_atom": -0.026, "structure_is_by_analogy": true}, {"formula": "NbIr", "space_group": "Cmcm", "share_of_atoms": 0.2, "formation_energy_eV_per_atom": -0.59}], "energy_above_that_mixture_meV_per_atom": 28}, "structure": {"cell": {"a": 3.956, "c": 3.902}, "sites": [["Nb", "1a", 0, 0, 0], ["Mo", "1c", 0.5, 0.5, 0], ["Ir", "2e", 0, 0.5, 0.5]], "relaxed_in": "r²SCAN", "before_relaxation": {"source": "a calculated one from the Alexandria database", "space_group": "P4/mmm", "cell": {"a": 3.976, "c": 3.936}, "sites": [["Nb", "1a", 0, 0, 0], ["Mo", "1c", 0.5, 0.5, 0], ["Ir", "2e", 0, 0.5, 0.5]]}}, "notes_on_the_results": {"notes": ["The NbIr₃ in the mixture lies 9 meV per atom below a measured form, which is in space group Pm-3m (COD 1538111).", "No lower state came from starting with parallel or opposed spins."]}, "run_times": {"relaxation_and_ground_state": ["The learned potential PET-MAD, first guess at the structure, which DFT may not use (4 atoms): 11 s on 4 vCPUs (AMD EPYC).", "r²SCAN single point, 12 runs: from 3 s (4 atoms, 600 k-points, light settings) to 11 s (8 atoms, 320 k-points, spin-polarised, light settings) on 4 vCPUs (AMD EPYC), summing to 78 s.", "r²SCAN relaxation (4 atoms, 588 k-points, 5 steps): 9 s on 4 vCPUs (AMD EPYC).", "r²SCAN relaxation (4 atoms, 3,528 k-points, 4 steps): 10 s on 16 vCPUs (AMD EPYC).", "r²SCAN single point with band energies (4 atoms, 686 k-points, bands at 326 k-points): 6 s on 4 vCPUs (AMD EPYC).", "r²SCAN single point with density of states (4 atoms, 2,304 k-points): 14 s on 4 vCPUs (AMD EPYC).", "r²SCAN+SOC single point with density of states (4 atoms, 2,304 k-points): 13 s on 16 vCPUs (AMD EPYC).", "Together these used 14 vCPU-minutes."]}}